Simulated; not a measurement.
{"formula": "RbGaUCl6", "space_group": "P-31c", "property": "refractive index and optical absorption", "method": {"name": "r²SCAN+U by independent particles, moved to HSE06's gap, without excitons, local fields, phonons or spin–orbit coupling", "program": "dft", "known_error": "We have no test on magnets, and in our tests on 54 other crystals with direct gaps over 1.2 eV, it missed the refractive index measured below the gap by 3% on average."}, "notes": ["In a magnet one shift for all transitions is crude, and those within an ion's own shell, which colour many such crystals, are missing. With uranium, spin–orbit coupling could lower the edge by anything from almost nothing to about 1.2 eV, and no value from this spectrum is corrected for that. If p, d or f levels of uranium form a band edge, spin–orbit coupling mixes them, which can brighten a weak or forbidden transition, though not one that parity forbids, and can shrink the spread between polarisations. r²SCAN+U misplaces the f levels of uranium, so the transitions from or to them are unreliable.", "Spin–orbit coupling, which is left out, splits a partly filled f shell, and may change the gap and this spectrum markedly.", "The onsets share the error of HSE06's gap. We have no test on such magnets, and in our tests on four magnetic dioxides of actinides HSE06 missed the measured gap by 0.3 eV on average.", "The remaining notes are on the crystal's structure and ground state.", "The ground state's moments on uranium are the spins alone, without the orbital moments that spin–orbit coupling brings. The real moments on uranium, and their order, may be quite different, or they may vanish.", "In our tests on UO₂, CeO₂ and CeF₃, the gap in r²SCAN+U was about 1 to 3 eV too narrow (against the measured gaps in Chen and Kaltsoyannis, J. Phys. Chem. C 126, 11426, 2022; Lukens et al., Chemical Science, 2023; and Itoh et al., Journal of Luminescence, 2009).", "With spin–orbit coupling a gap in r²SCAN+U is usually too narrow, so it needn't be nearer the real one than the gap without.", "r²SCAN+U can choose the wrong magnetic order, or give one to a crystal that really has none."], "caution": "Some of these results are doubtful; see the notes after them.", "structure": {"cell": {"a": 7.479, "c": 13.363}, "sites": [["Rb", "2b", 0, 0, 0], ["Ga", "2c", "1/3", "2/3", 0.25], ["U", "2d", "2/3", "1/3", 0.25], ["Cl", "12i", 0.0354, 0.387, 0.6366]], "relaxed_in": "r²SCAN+U (U = 1 eV on uranium)", "starting_structure": "a calculated one from the Alexandria database"}, "values": {"refractive_index_at_long_wavelengths": 1.7, "electronic_permittivity": 2.88, "refractive_index_at_589_nm": 1.73, "refractive_index_at_589_nm_by_polarisation": {"across c": 1.75, "along c": 1.69}, "birefringence_at_long_wavelengths": 0.051, "birefringence_at_589_nm": 0.061, "abbe_number": 26, "onset_of_direct_absorption_at_1_per_μm_eV": 3.08, "onset_above_band_gap_eV": 0.06, "onset_of_direct_absorption_at_10_per_μm_eV": 4.92, "direct_absorption_at_589_nm_per_μm": 0, "efficiency_of_an_ideal_solar_cell_0.5_μm_thick_by_direct_absorption_percent": 1.7}, "ground_state": {"method": "r²SCAN+U", "program": "dft", "energy_above_hull_meV_per_atom": 121, "magnetic_order": "ferromagnetic", "kind_of_order_is_decided_in_this_method": false}, "notes_on_the_results": {"notes": ["Every transition is moved up by 1.28 eV, which makes the least direct gap 3.04 eV, as in HSE06. That is also its band gap, to within 0.02 eV.", "The transition across r²SCAN+U's least direct gap, at Γ, is forbidden or nearly so: its Kane energy 2|p|²/m is under 0.01 eV. The first transition at that point whose mean Kane energy is 1 eV or more lies 2.56 eV higher.", "Some polarisation reaches 1 per μm at 3.06 eV, but from 3.21 to 3.58 eV none does, and only at 4.80 eV do they all. By axis, it is first reached at 3.06 eV across c and 4.80 eV along c. In between, the strongest absorption falls back to 0.00 per μm, at 3.47 eV.", "Up to 10 eV, the mean ε₂, smoothed by 0.1 eV, has 6 peaks, of which the lowest in energy and the most prominent are 0.18 at 3.7 eV, 5.0 at 6.6 eV, 4.3 at 7.9 eV and 5.1 at 8.4 eV.", "Sunlight (AM1.5G) offers 1.7 mA/cm² above the band gap of 3.02 eV, of which a film 500 nm thick on a mirror, with no reflection at its front, absorbs 0.7. With only the radiative loss of a perfect absorber with that gap, a film's efficiency would be 1.7%.", "A weaker band lies below the main absorption, and the onset at 1 per μm may be either's.", "The remaining notes are on the crystal's structure and ground state.", "The magnetic order is undecided, since the lowest states are too close to rank with confidence. The spins lie 7.5 Å or more apart and hardly couple, so they would be paramagnetic at all but the lowest temperatures."]}, "run_times": {"this_property": ["HSE06 single point with band energies (18 atoms, 12 k-points, bands at 3 k-points, spin-polarised): 12 min on 16 vCPUs (Intel Xeon).", "HSE06 single point with band energies (18 atoms, 12 k-points, bands at 3 k-points, spin-polarised): 3.3 min on 32 vCPUs (Intel Xeon).", "PBEsol+U single point, 2 runs (18 atoms, 2×2×2 k-mesh, spin-polarised): 33 to 42 s each on 4 vCPUs (Intel Xeon).", "PBEsol+U search for the lowest filling of the orbitals (18 atoms, 2×2×2 k-mesh, spin-polarised, light settings): 2.1 min on 4 vCPUs (Intel Xeon).", "r²SCAN+U single point with independent-particle optics, 2 runs (18 atoms, 75 k-points, spin-polarised): 36 s (1 k-point for the optics, 61 empty bands) and 6.3 min (134 empty bands, k·p interpolation between the k-points) on 16 vCPUs (AMD EPYC).", "Together these used 6.9 vCPU-hours."]}}